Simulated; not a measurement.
{"formula": "Sc2TeS2", "space_group": "Immm", "property": "point defect", "of": {"defect": "F on S's site"}, "method": {"name": "r²SCAN+rVV10 supercell at one k-point, searched from several starting structures in PBEsol, corrected for its size, and set against HSE06's band edges", "program": "VASP 6.6.1, with our DFT code for the band edges and the permittivity, and pydefect 0.10.1 for the correction"}, "notes": ["Charges from +1 to −1 were calculated, in a supercell of 50 atoms whose images lie 10.9 Å apart. There, at one mean-value k-point, away from Γ, VASP relaxed eleven defect structures with PBEsol, and then, with r²SCAN+rVV10, the best at each charge that the defect held. A relaxation stops, often at its first step in the second functional, once it is predicted to gain under 4 meV more in the first or 8 meV in the second, and that gain is counted. One that runs out of steps may have up to 50 meV left. The size correction (after Kumagai and Oba) uses a static permittivity of 17 to 24 by axis.", "F₂ is taken as no richer than at 1000 K and 1 bar, and all else is at 0 K.", "Only the nearest neighbours are listed, so longer bonds may be left out.", "The remaining notes are on the crystal's structure and ground state.", "Without spin–orbit coupling, a narrow gap in r²SCAN+rVV10 of a compound of Sb, Te, Hg or Tl can be too wide as well as too narrow."], "caution": "Some of these results are doubtful; see the notes after them.", "values": {"host_band_gap_eV": 1.53, "stable_charges": [1, 0], "further_charges_may_be_stable": true, "transition_levels": [{"charges": "+1/0", "above_valence_band_eV": 1.5, "below_conduction_band_eV": 0.03, "kind": "shallow donor"}], "formation_energy_with_fermi_level_at_valence_band_top_eV": {"+1": 0.14, "0": 1.64}, "formation_energy_with_fermi_level_in_mid_gap_eV": 0.9, "growth_for_these_energies": {"favours_the_defect": "most", "chemical_potentials_from_elements_at_0_K_eV": {"F": -4.78, "S": -1.83}, "in_equilibrium_with": ["the phases into which the crystal would decompose, in its place", "solid Sc₂S₃ from the Materials Project", "solid ScF₃ from the Materials Project", "solid Sc₃S₄ (structure by analogy)"]}}, "structure": {"cell": {"a": 3.9, "b": 5.079, "c": 12.531}, "sites": [["Sc", "4i", 0, 0, 0.1707], ["Te", "2b", 0, 0.5, 0.5], ["S", "4j", 0.5, 0, 0.3044]], "relaxed_in": "r²SCAN+rVV10", "starting_structure": "a calculated one, made by putting other elements into a structure from the Materials Project or the Crystallography Open Database and relaxing it with the learned potential PET-OMat"}, "ground_state": {"method": "r²SCAN+rVV10", "program": "our DFT code", "energy_above_hull_meV_per_atom": 25, "magnetic_order": "none"}, "notes_on_the_results": {"notes": ["Aligned by the mean electrostatic potential, HSE06's valence-band top lies 0.19 eV below r²SCAN+rVV10's, and its conduction-band bottom 0.28 eV above r²SCAN+rVV10's, whose gap is 1.05 eV with the supercell's settings. These values leave out spin–orbit coupling, which narrows the ground state's gap by 0.08 eV. Unless it is said below, a deep level stays put while those edges move, so its depth changes by that edge's shift.", "The level (+1/0) is shallow: no deeper state of its electron was found by a search that began in PBEsol, and a hydrogen-like model with a calculated band mass of 0.64 free-electron masses binds it by roughly 0.025 eV.", "At a charge of +1, it has 3 Sc at 2.27 to 2.30 Å, where S had 4 Sc at 2.57 Å (of which 1 Sc is now 3.24 Å away), and lies 0.6 Å off the site.", "These energies put the crystal 25 meV per atom above its competing phases of other formulas, which is within the functional's error, so it is taken as level with them, which narrows the chemical potentials' range or fixes them.", "At a charge of −1 the extra electrons spread widely from each of the search's usual starting structures that settled in PBEsol, whose conduction band lies too low. So four distorted starting structures were relaxed again at a k-point where that band lies 0.17 eV higher. None gave a settled structure with those electrons localised in the gap. A DX centre isn't ruled out."], "on_the_method": {"known_error": "Twenty donors' levels were 0.15 eV from measured ones on average, but the seven deeper than 0.1 eV were 0.4 off and the worst 1.4; formation energies were 0.5 eV off for Schottky and Frenkel pairs, nearly all in halides, and a like calculation of neutral oxygen vacancies was 0.8 eV off."}}, "run_times": {"this_property": ["Our DFT code, r²SCAN single point, 2 runs (5 atoms): 5 s (72 k-points) and 12 s (320 k-points) on 4 vCPUs (AMD EPYC).", "Our DFT code, r²SCAN single point with band energies, 3 runs (5 atoms, 72 k-points): from 7 s (bands at 12 k-points) to 46 s (bands at 109 k-points) on 4 vCPUs, summing to 61 s.", "Our DFT code, HSE06 single point with band energies (5 atoms, 144 k-points, bands at 6 k-points): 1.8 min on 16 vCPUs (Intel Xeon).", "Our DFT code, r²SCAN single point with band energies (5 atoms, 243 k-points, bands at 4 k-points): 4 s on 4 vCPUs (AMD EPYC 9R45).", "Our DFT code, r²SCAN DFPT Γ-point phonons, permittivity and Born charges with their ground state (5 atoms, 144 k-points, 576-point k-mesh for the density and further k-points of its own for the field's response): 1.9 min on 4 vCPUs (Intel Xeon Platinum 8375C).", "pydefect, finite-size charge corrections, 9 runs: 2 to 4 s each on 4 vCPUs (AMD EPYC), summing to 27 s.", "Its runs, timed or not, include those on the perfect crystal, and any on an element, but not those behind its hull of competing phases."]}}